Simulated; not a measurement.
{"defect": "a dangling bond on As, backed by two Ga", "passivant": "OH", "place": "0.7 Å into the GaAs from interface 1, the upper As-terminated (001) face of GaAs under Al₂O₃", "stack": "Al₂O₃ on As-terminated GaAs(001)", "series": ["one dangling bond's passivants (at H106, a dangling bond on As, backed by two Ga) in a stack of Al₂O₃ on As-terminated GaAs(001), by the passivant", "OH on the dangling bonds in a stack of Al₂O₃ on As-terminated GaAs(001)"], "model": "The clean cell has 242 atoms and is 11.3 × 11.3 Å in the plane. It repeats 19 Å of GaAs and 12 Å of amorphous Al₂O₃, with no vacuum. The cell is a periodic stack of 19 Å of GaAs(001), at its own r²SCAN lattice in the plane, and 12 Å of amorphous Al₂O₃, of about 3.1 g/cm³. The channel's two faces have 12 As–Al and 4 As–H bonds, and 4 As–As between their own atoms. The film has just enough oxygen to close every shell. The learned potentials NEP89 and PET-MAD melted the film and cooled it over about 110 ps, with restraints that kept the faces' chosen bonds, the layers and a small dipole, and kept it from crystallising. It was chosen from several such quenches for a clean gap and a weak field in the channel, in r²SCAN. r²SCAN made and undid 24 defects in it, to let it settle, and relaxed its atoms and its period. A real interface has many local structures, and this is only one model. Its faces' As was allowed to bond to the film's metal but not to O, which sets a large dipole. Eight As atoms there are threefold. In HSE06 the film's bands, and probably its defects' levels with them, lie 1.0 eV lower against the channel than on a cation-terminated (001) face, and the barrier for electrons is 0.4 eV in place of 1.4. Measured barriers are nearer the latter.", "method": "Plane-wave PAW DFT in our DFT code, with waves that fade out about a cutoff of 510 eV and end at 561, the one k-point (¼, ¼, ¼) and 0.01 eV of Gaussian smearing. The meta-GGA r²SCAN and the screened hybrid HSE06 each relaxed all the atoms, at a fixed lattice. The learned potential PET-MAD, which knows no charge, relaxed 10 starts of the bare defect and 48 with the passivant, and proposed their forms. Rough neutral single points, and then the relaxed states' orbitals, suggested which charges could be stable with the Fermi level between about -1.6 and 1.5 eV on HSE06's scale below. No charge past ±4 was tried, nor past ±2 in a cell that differs from the clean one only by an O atom or an added H. r²SCAN relaxed the likeliest forms, and any that were built by rule, with the charge +1, 0 or −1 when bare and 0 or −1 with the passivant. In each charge that the passivated one held, it also relaxed any new form among the lowest two that another learned potential found from those forms and 32 or more distortions. For the passivated defect that search had two rounds, whose starts and forms are counted together, repeats included. The second had more and other distortions, and handed up to twice as many forms to r²SCAN. HSE06 relaxed the lowest of them, and further starts. Each charge's lowest state was then solved again with a free spin and a search for lower electronic states. A charge counts only if it stays at the defect, and its periodic images are removed by this study's own solution of Komsa and Pasquarello's model for layered dielectrics. The single points are only of the charges that HSE06 holds. So small a cell can't show a shallow level. A layer's band edges are calculated apart, in the same functional on a k-mesh, and lined up by the potential at its inner atoms. They are the bulk material's, and lack a thin layer's confinement, though a monolayer's are those of the lone sheet. A crystal's have r²SCAN's shift from spin–orbit coupling, which nothing else has, and a glass's lie in the tails of its bands. No energy has vibrations or temperature.", "known_errors": "Against 10 measured activation energies of H₂'s reaction with dangling bonds and of the H's loss, with zero-point terms, HSE06 was 0.35 eV off on average (16% of their size). That missed our marks, but beat predicting no change between like cases. The others' mean misses were: HISS 0.36 eV (17%), r²SCAN 0.39 eV (18%). At the Si and Ge of a channel, its barriers counted from H₂ in the gas were on average 0.33 eV too low (21%), and its energies to free an H atom 0.48 eV too high (18%). Some of the measured barriers count from H₂ dissolved in the oxide, which could move that first error by 0.1 eV (6%) either way. Those are all in Si, SiGe, SiC or SiO₂, and no other material's, passivant's or step's energy was checked. r²SCAN's anharmonic X–H stretches were on average 2.6% from 12 measured ones, some of them on free surfaces. That failed our check, as it did no better between like cases than predicting no change. Against 10 measured levels of dangling bonds at Si and SiC under SiO₂, HSE06 was 0.58 eV off on average (28% of the gap). That failed our check, as it did no better between like cases than predicting no change. On Si its +1/0 levels were on average 0.31 eV too low (28%), and its 0/−1 levels 0.13 eV too high (12%). On SiC those of a C adatom over a second-layer C, which may not be the measured centre, were 2.01 eV too high (62%). Against 46 measured levels of main-group defects in bulk crystals, placed in the middle of such stacks' channels, HSE06 gave a value for 43, and was 0.13 eV off on average (7% of the gap). That missed our marks, but beat predicting no change between like cases. Against 24 measured levels of transition metals placed likewise, HSE06 was 0.18 eV off on average (13% of the gap). That passed our check. Against 9 measured levels in insulators, which are less surely assigned, HSE06 gave a value for 7, and was 0.54 eV off on average (8% of the insulator's calculated gap), mostly too low. That missed our marks, but beat predicting no change between like cases. Against 36 measured valence offsets at insulators, HSE06 was 0.73 eV off on average (36% of their size), mostly too low. That missed our marks, but beat predicting no change between like cases. HSE06's isotropic hyperfine couplings were a median of 22% from 9 measured ones. That missed our marks, but beat predicting no change between like cases. This stack's HSE06 barrier for holes from GaAs into amorphous Al₂O₃, as a mean over its interfaces, is 1.01 eV (36%) over the median of 3 laboratories' measurements, which span 0.7 eV. This stack's HSE06 barrier for electrons from the valence edge of GaAs into amorphous Al₂O₃, as a mean over its interfaces, is 1.87 eV (54%) under the median of 2 laboratories' measurements. A 4×4 k-mesh moved r²SCAN's formation energies of seven defects by up to 0.03 eV (about 1%) in a stack on Si that is 12 Å wide, and a Si vacancy's by 0.18 eV (about 5%) in one of 11 Å. The search for forms had one round unless the method says two, and it can miss a lower one, above all in a glass. After one round, a harder search put some charge over 0.1 eV lower in r²SCAN in 18 of 70 random defects, by 0.55 eV on average (19% of those formation energies) and up to 1.3. After two, a third round did so in 8 of 50 others, by 0.47 eV on average (23% of those formation energies) and up to 1.0. A state with fewer than two unpaired electrons had our DFT code's light search for lower electronic states, and its standard one lowered none of 180 such states. In 139 defects, VASP's r²SCAN levels on the same structures differed by 0.02 eV on average (0.8% of the first layer's HSE06 gap). In 73 cases drawn at random, a wider search from another seed found a passivated form over 0.1 eV lower in r²SCAN for 21, by up to 3.44 eV (74% of its binding energy). In 69 cases, VASP's r²SCAN binding energy on the same structures differed by 0.03 eV on average (0.5%).", "notes": ["The stack was built round an H atom at this site, so a larger passivant may have less room than one that was there as the insulator grew.", "In each charge the search preferred forms in which the passivant stays as a cap on that atom. One with other bonds can be lower.", "In HSE06's charge 0 the passivant has left the defect's own atoms, and bonds to Al134.", "Where a charge has rebonded, that goes into its binding and reaction energies too.", "With the passivant: In HSE06's charge 0 every held start rebonded, so that the defect left the site at which it was made, or spread into the glass.", "With the passivant: Other charges were tried only in r²SCAN, which gave none that HSE06 took up. This cell can't show a shallow level."], "conventions": "Edges, levels and orbitals count from each functional's own valence edge of GaAs, where that layer comes nearest to the bare defect. A built-in field makes that edge vary with depth, which moves any energy that changes the charge. A binding energy is what it takes to remove the passivant, and a reaction energy is negative where passivation gives energy off. An energy at an edge or at mid-gap has the Fermi level there in GaAs, and each defect in its lowest held charge. Atoms keep their numbers in the clean stack, added ones follow those, and z runs across the layers. Each near atom is at its periodic image nearest the defect, so a bond may cross the cell's edge. An IAO charge is an atom's charge in our DFT code's intrinsic atomic orbitals.", "band_edges_eV": {"HSE06": {"GaAs": {"valence": 0.0, "conduction": 1.25}, "amorphous Al₂O₃": {"valence": -3.98, "conduction": 1.46}}, "HISS": {"GaAs": {"valence": 0.0, "conduction": 1.62}, "amorphous Al₂O₃": {"valence": -4.58, "conduction": 1.93}}, "TASK": {"GaAs": {"valence": 0.0, "conduction": 1.56}, "amorphous Al₂O₃": {"valence": -3.7, "conduction": 2.41}}, "r²SCAN": {"GaAs": {"valence": 0.0, "conduction": 0.85}, "amorphous Al₂O₃": {"valence": -3.34, "conduction": 1.03}}, "G₀W₀ from HSE06, in the bulk crystal, on HSE06's scale, with no like correction to the defect's levels": {"known_error": "G₀W₀'s edges aren't shown to be better than the hybrids'. It has no vertex terms or vibrations, its gap of Si is 1.41 eV, or 26% over the 1.12 measured at room temperature, and a start from r²SCAN made seven crystals' gaps 6 to 15% narrower.", "GaAs": {"valence": -0.58, "conduction": 0.91}}}, "binding_energy_eV": {"against a free OH radical": {"with both in charge 0": {"HSE06": 4.3, "HISS": 4.42, "r²SCAN": 4.43}, "at the valence edge": {"HSE06": 3.25, "HISS": 3.22, "r²SCAN": 3.69}, "at mid-gap": {"HSE06": 3.87, "HISS": 4.02, "r²SCAN": 4.12}, "at the conduction edge": {"HSE06": 3.72, "HISS": 3.65, "r²SCAN": 4.04}}}, "reaction_energy_at_mid-gap_eV": {"exchanging atoms with O₂ molecules and H₂ molecules": {"HSE06": -3.48, "HISS": -3.8, "r²SCAN": -3.67}, "from H₂O, giving off 1/2 H₂": {"HSE06": -0.87, "HISS": -1.04, "r²SCAN": -1.18}}, "effect on the gap of GaAs": {"bare, it has a deep level in the gap; with the passivant, it is neutral across the gap": ["HSE06", "HISS", "r²SCAN"]}, "lowest_held_charges_as_the_Fermi_level_rises_through_that_gap": {"bare": {"HSE06": ["+1", "−1"], "HISS": ["+1", "−1"], "TASK": ["+1", "−1"], "r²SCAN": ["+1", "−1"]}, "passivated": {"HSE06": ["0"], "HISS": ["0"], "r²SCAN": ["0"]}}, "charge_transition_levels_eV": {"bare": {"+1/0, which are never the lowest together in HSE06": {"HSE06": 1.06, "HISS": 1.21, "TASK": 0.86, "r²SCAN": 0.73}, "+1/−1": {"HSE06": 0.86, "HISS": 1.03, "TASK": 0.65, "r²SCAN": 0.6}, "0/−1, which are never the lowest together in HSE06": {"HSE06": 0.67, "HISS": 0.85, "TASK": 0.44, "r²SCAN": 0.46}}, "passivated": "No deep level was found."}, "agreement_of_the_functionals": {"spread_of_the_binding_energy_at_mid-gap": "0.25 eV, or 6% of HSE06's binding energy", "all_give_the_reaction_with_the_elements_one_sign": true, "all_give_one_effect_on_the_gap": true}, "bare_at_mid-gap_in_HSE06": [{"charge": "+1", "net_spin_moment_mu_B": 0, "atoms": [{"atom": "As101", "bonds_angstrom": {"As104": 2.514, "Ga93": 2.516, "Ga94": 2.56}, "bond_angles_degrees": [97.6, 100.5, 105.7], "iao_charge": -0.11, "iao_charge_in_the_clean_stack": -0.08}], "new_bonds_angstrom": {"As101–As104": 2.51}, "largest_move_of_a_host_atom_angstrom": {"within 5 Å": 0.76, "beyond": 0.1}, "included_correction_for_periodic_images_eV": 0.05}], "passivated_in_HSE06": [{"charge": "0", "net_spin_moment_mu_B": 0, "atoms": [{"atom": "O243", "bonds_angstrom": {"H244": 0.959, "Al134": 1.778}, "bond_angles_degrees": [113.7], "iao_charge": -0.85}, {"atom": "H244", "bonds_angstrom": {"O243": 0.959}, "iao_charge": 0.35}, {"atom": "As101", "bonds_angstrom": {"As104": 2.507, "Ga93": 2.522, "Ga94": 2.53}, "bond_angles_degrees": [98.9, 101.4, 106.0], "iao_charge": -0.16, "iao_charge_in_the_clean_stack": -0.08}], "new_bonds_angstrom": {"As101–As104": 2.51, "Al134–O243": 1.78, "O243–H244": 0.96}, "largest_move_of_a_host_atom_angstrom": {"within 5 Å": 0.76, "beyond": 0.14}, "included_correction_for_periodic_images_eV": -0.01, "near_atoms_angstrom": {"H244": [-0.47, 0.25, 0.11], "O243": [-1.31, 0.51, 0.48], "As101": [1.78, -0.76, -0.59], "O188": [-0.35, -1.11, 2.22], "Ga93": [-0.08, -1.55, -2.09], "Al134": [-1.34, 0.56, 2.25], "Al144": [1.45, -1.19, 2.52], "Al242": [-1.51, -2.33, 1.54], "O112": [-0.26, 2.05, 2.47], "As100": [-2.1, -2.4, -0.83], "Ga94": [2.77, 1.13, -1.96], "O237": [2.43, 0.31, 2.64], "Al234": [1.46, 1.81, 2.88], "As82": [-1.52, -0.08, -3.42], "Ga90": [-3.02, 1.23, -1.91], "As98": [-2.21, 3.12, -0.49], "O183": [-3.13, 0.73, 2.34], "As97": [-3.99, -0.68, -0.59], "O186": [2.6, -2.48, 2.21], "As104": [3.64, -2.43, -0.84], "Al140": [4.2, -2.71, 1.5]}}], "hydrogen's_vibrations_in_r²SCAN": {"charge": "0", "stretches_with_only_that_bond's_atoms_moving_per_cm": [{"bond": "O243–H244", "length_angstrom": 0.962, "with_H": {"harmonic": 3765, "anharmonic_fundamental": 3567}, "with_D": {"harmonic": 2741, "anharmonic_fundamental": 2636}}]}, "charges_tried_and_not_held_with_the_passivant": {"r²SCAN": {"−1": "the charge or a change of bonds went elsewhere in the stack"}}, "run_times": ["r²SCAN relaxation in our DFT code, 10 runs (241 to 243 atoms): 124 to 764 s each on 16 vCPUs (AMD EPYC, Intel Xeon 6975P-C).", "search of the defect's forms with the learned potential PET-MAD, 3 runs (241 to 243 atoms): 166 to 422 s each on 16 vCPUs (AMD EPYC, Intel Xeon).", "r²SCAN single point with a search for lower states in our DFT code, 5 runs (241 to 243 atoms): 95 to 206 s each on 32 vCPUs (AMD EPYC, AMD EPYC 9755).", "r²SCAN rough single points on the proposed forms in our DFT code, 2 runs (241 to 243 atoms): 53 to 115 s each on 16 vCPUs (AMD EPYC, Intel Xeon 6975P-C).", "HSE06 relaxation in our DFT code, 4 runs (241 to 242 atoms): 17 to 34 s each on one H200.", "HSE06 single point with a search for lower states in our DFT code, 4 runs (241 to 242 atoms): 44 to 54 s each on one H200.", "HISS single point with a search for lower states in our DFT code (241 atoms): 141 s on one H100.", "HISS single point with a search for lower states in our DFT code, 3 runs (241 to 242 atoms): 60 to 74 s each on one H200.", "TASK single point with a search for lower states in our DFT code, 4 runs (241 to 242 atoms): 99 to 158 s each on 32 vCPUs (AMD EPYC).", "relaxations with a learned potential, and not DFT, 2 runs (243 atoms): 8 to 11 s each on one shared H100.", "HSE06 relaxation in our DFT code (243 atoms): 262 s on 32 vCPUs (AMD EPYC).", "HSE06 single point with a search for lower states in our DFT code (243 atoms): 2,091 s on 32 vCPUs (Intel Xeon).", "HISS single point with a search for lower states in our DFT code (243 atoms): 1,614 s on 32 vCPUs (AMD EPYC 9755).", "r²SCAN displacements of hydrogen in our DFT code (243 atoms): 651 s on 16 vCPUs (AMD EPYC 9755)."]}